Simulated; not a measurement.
{"formula": "CaAlTaO5", "space_group": "C2/c", "property": "point defect", "of": {"defect": "O vacancy", "site": ["O", "8f", 0.1913, 0.4419, 0.9127]}, "method": {"name": "HSE06 supercell at one k-point, with the atoms held where r²SCAN left them after a search in PBEsol, and corrected for its size", "program": "VASP 6.6.1, with our DFT code for the band gap and the permittivities, and pydefect 0.10.1 for the correction", "known_error": "Seven anion vacancies' levels were 0.5 eV from measured ones on average."}, "notes": ["The remaining notes are on the crystal's structure and ground state.", "In a wide-gap oxide of Ti, V, Nb, Ta, Mo or W, the gap in r²SCAN is typically 0 to 15% below the measured edge of absorption, by our tests."], "caution": "Some of these results are doubtful; see the notes after them.", "structure": {"cell": {"a": 6.719, "b": 8.939, "c": 7.368, "beta": 114.4}, "sites": [["Ca", "4e", 0, 0.3325, 0.25], ["Al", "4e", 0, 0.6835, 0.25], ["Ta", "4a", 0, 0, 0], ["O", "4e", 0, 0.0744, 0.25], ["O", "8f", 0.1037, 0.2038, 0.6128], ["O", "8f", 0.1913, 0.4419, 0.9127]], "relaxed_in": "r²SCAN", "starting_structure": "a calculated one from the Materials Project"}, "values": {"host_band_gap_eV": 5.54, "stable_charges": [2, 0, -1], "transition_levels": [{"charges": "+2/0", "above_valence_band_eV": 4.17, "below_conduction_band_eV": 1.37}, {"charges": "0/-1", "above_valence_band_eV": 5.14, "below_conduction_band_eV": 0.41}]}, "ground_state": {"method": "r²SCAN", "program": "our DFT code", "energy_above_hull_meV_per_atom": 7, "magnetic_order": "none"}, "notes_on_the_results": {"notes": ["Charges from +2 to −2 were calculated, in a supercell of 80 atoms whose images lie 10.3 Å apart. There, at one mean-value k-point, away from Γ, VASP relaxed 15 defect structures with PBEsol, and then, with r²SCAN, the best at each charge that the defect held. A relaxation stops, often at its first step in the second functional, once it is predicted to gain under 4 meV more in the first or 8 meV in the second, and that gain is counted. One that runs out of steps may have up to 50 meV left. The size correction (after Kumagai and Oba) uses a static permittivity of 12 to 55 by axis. Of three sites it is on the one that is lowest at a charge of +2, by 0.05 and 0.29 eV in PBEsol. Its other charges were started only there, and on another site its levels may differ.", "VASP then ran HSE06 on five of the defect's structures and on the perfect cell, with the atoms held. Those are the states that were stable in r²SCAN or might become so, and the hybrid hasn't tested any other charge. The valence-band top is the perfect cell's highest level, moved by r²SCAN's step from its k-point to the true top, and the gap of 5.5 eV is HSE06's by our DFT code. These values leave out spin–orbit coupling, which narrows the ground state's gap by 0.05 eV.", "As the Fermi level rises through the gap, the defect's charge goes from +2 to 0, then −1. (+2/0) lies 4.17 eV above the valence-band top and 1.37 eV below the conduction-band bottom. It takes more than one electron at once (negative U), and there the charge +1 lies 0.41 eV higher. (0/−1) lies 5.14 eV above the valence-band top and 0.41 eV below the conduction-band bottom.", "Counting from the valence-band top, the study from r²SCAN's energies, in the same gap, has (+2/0) at 4.14 eV; (0/−1) at 5.09 eV.", "At a charge of +2, its nearest Al (at first 1.75 Å away) moves about 0.9 Å outwards, and its nearest Ta (at first 1.97 Å away) moves about 0.4 Å outwards. At a charge of 0, its nearest Al (at first 1.75 Å away) moves about 0.25 Å inwards, and its nearest Ta (at first 1.97 Å away) moves by under 0.05 Å on average. At a charge of −1, with one unpaired electron and 66% of the atoms' spin on one Ta, its nearest Al (at first 1.75 Å away) moves about 0.25 Å inwards, and its nearest Ta (at first 1.97 Å away) moves about 0.1 Å inwards.", "In the study in r²SCAN, the last electron at a charge of −1 is bound hardly more deeply, if at all, than one that traps itself in the perfect crystal, which gains 0.36 eV with its self-interaction avoided. So it may belong or pass to the host, and that charge may not be stable. In such a compound of Ta, HSE06's gap may be too wide as well as too narrow, and the levels' depths err with it."]}, "run_times": {"this_property": ["Our DFT code, r²SCAN single point (16 atoms, 48 k-points): 11 s on 4 vCPUs (Intel Xeon Platinum 8488C).", "Our DFT code, HSE06 single point with band energies (16 atoms, 30 k-points, bands at 2 k-points): 37 s on 16 vCPUs (AMD EPYC).", "Our DFT code, r²SCAN single point with band energies (16 atoms, 96 k-points, bands at 4 k-points): 16 s on 4 vCPUs (AMD EPYC).", "Our DFT code, r²SCAN DFPT Γ-point phonons, permittivity and Born charges with their ground state (16 atoms, 48 k-points, further k-points of its own for the field's response): 32 s on 16 vCPUs (AMD EPYC).", "pydefect, finite-size charge corrections, 20 runs: 2 to 3 s each on 4 vCPUs (AMD EPYC), summing to 47 s.", "Its runs, timed or not, include those on the perfect crystal, and the semilocal search for the defect's structures."]}}